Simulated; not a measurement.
{"title": "the first reaction of H• near the Si–Ge back bond of (*Ge)₂(*GeH)SiH, on Si(100)-(2×1), with one H on each dimer atom", "sort": "an etchant's first reaction at a bond", "process": "chemical etching, by neutral molecules or atoms in a vacuum, with no ions, light or solvent", "equation": "the surface + H(g) → H (on its neighbour Ge41), with the surface's Si37–Ge41 parted", "notation": "A star marks an atom that is bound to the rest of the solid, a dot a dangling bond, and (g) one molecule or atom in the gas.", "surface": "Si(100)-(2×1), with one H on each dimer atom. Ge took the place of three of the Si atoms that bind the reacting atom to the solid.", "molecules": ["H, hydrogen atom"], "method": {"slab": "The slab was cut from the bulk crystal, with 7 atomic layers and an H-capped back. The lowest 2 layers and their H are held. For this record DFT relaxed all but the 32 held atoms of the slab's 80 (Ge₃Si₅₃H₂₄), in a periodic cell of 10.87 by 10.87 Å at 90° (1.18 nm²) that is 25 Å high.", "dft": "Plane-wave PAW DFT, with a cutoff of 510 eV (around which the plane waves fade out), a 2×2 mesh of k-points shifted from Γ by 0.5 and 0.5 of a step, Gaussian smearing of 0.01 eV and a dipole correction. Each gas is one molecule in a box, at the same cutoff. Structures were converged on r²SCAN+rVV10's own forces, to 0.03 eV/Å unless a doubt says otherwise, by our optimiser, in which a learned potential only chooses the next point. Each energy is then a single point with a search for lower electronic states, magnetic ones included. The values in HSE06-D3(BJ), rev-vdW-DF2 and RPBE are such single points on r²SCAN+rVV10's structures, and not those methods' own minima or saddles. RPBE has no dispersion term, so can put a state that dispersion binds, as it does a large adsorbed molecule, far too high.", "search": "Paths were searched with the potential PET-MAD (PET-MAD-S 1.6, learned from r²SCAN without spin), with D3(BJ) added. From 3 choices of reacting atoms it relaxed 80 poses with the bonds half made, tried to climb from 4 of them to saddles, and drove the bonds from 10 other starts, and found 5 paths, repeats included. The choices were of these sorts: at the reacting atom; at its neighbour. One of the lowest paths was then tried in DFT. A lower path, or another reaction altogether, may exist. Any barrier between the gas and the path's start wasn't searched for in DFT. Beside those counts, a second search from 23 new starts, with another learned potential, offered DFT no further path. Paths that begin after some other reaction were refused.", "clusters": "A value “on a cluster” is the slab's in HSE06-D3(BJ), plus the named method's less HSE06-D3(BJ)'s on H19Ge2Si8, which is cut from each structure around the reacting atoms, with H on its 14 cut bonds. A gas is its own cluster. Those runs are the DFT code's, all-electron and scalar-relativistic, with the functionals in x2c-TZVPPall with added diffuse functions, and with no counterpoise correction. CCSD(T) is on restricted Hartree–Fock orbitals, with a frozen core and frozen natural orbitals, in x2c-TZVPPall, and MP2 adds the step to x2c-QZVPPall with diffuse functions, without extrapolating. Whatever the cluster leaves out, such as most of a molecule's binding by dispersion, stays the hybrid's. As a test of the cut, the change from r²SCAN+rVV10 to HSE06-D3(BJ) in the reaction energy differs by 0.03 eV between cluster and slab, or 3% of that value.", "zero_point_terms": "They are harmonic, from the vibrations of 8 atoms at and around the reacting bonds, with all the others held.", "warnings": "The optimiser's points go through the program's interface for dynamics, which can warn of a trajectory's energy whenever the search jumps to an unrelated structure. A real change of electronic state at a given structure shows against its single point, and is then listed as a doubt."}, "known_errors": ["For five abstractions of H from silanes and germane by H or Br atoms in the gas, whose measured activation energies are 0.03 to 0.22 eV, r²SCAN+rVV10 and HSE06-D3(BJ) gave no barrier, and CCSD(T) on r²SCAN+rVV10's paths was 67% too low, so all missed our mark. The highest step of one atom's removal didn't predict the measured activation energies of eight whole etches of Si and SiO₂, and missed our mark. Three of those, all by halogens or their atoms, had a stage for which no path to a stable product was found, and the other five were off by 0.8 eV on average (about 80%).", "In a random 44 steps with a whole barrier, a harder search from another seed moved that by a mean 0.04 eV (3%), and lowered no highest saddle by over 0.05 eV, but in two it found only a barrier 0.3 or 0.5 eV (5 or 48%) higher. Of eight with a partial or stray path, it lowered one by 1.05 eV (75% of those barriers' mean). Of 11 with no barrier, it gave a saddle in one. ", "Energies are electronic ones, extrapolated to no smearing, with no zero-point, thermal or entropy terms and no spin–orbit coupling. They hold for this slab and coverage, and the slab's size wasn't varied for this case.", "Only this bond was searched, so the etchant may react more easily at another. "], "doubts": ["Semilocal DFT spreads an unpaired electron too widely, which usually lowers a radical's barriers, and can remove them.", "This is the flat monohydride, whereas a wafer that was last cleaned in HF is rougher and richer in H.", "Some of these results are doubtful; see the notes after them."], "reacting_bonds": {"mechanism_searched": "A search for the cleavage of just this bond found no path from the whole etchant and surface. So this one asked only for the radical's binding to either of its atoms, and the equation tells what followed. A further try then did find a path for that cleavage, which has a record of its own.", "how_the_search_began": "at its neighbour", "bonds_to_form": ["Ge41–H81"]}, "outcome": "No barrier was found along this path. DFT followed it downhill to the reacted state. It starts 0.07 eV below the reactants apart, with the gas's nearest atom 2.5 Å from one of the surface's.", "values": [{"quantity": "barrier from the path's start to its end", "definition": "No saddle was found, in r²SCAN+rVV10. The other methods didn't test that.", "eV": {"r²SCAN+rVV10": 0.0}}, {"quantity": "reaction energy", "definition": "The energy of the path's end less that of the reactants apart. It's negative where the step releases energy. The product is the minimum in which this path ends, and may not be the lowest.", "eV": {"r²SCAN+rVV10": -0.88, "CCSD(T) on a cluster": -0.74, "HSE06-D3(BJ)": -0.83, "rev-vdW-DF2": -0.98, "RPBE": -0.75, "ωB97M-V on a cluster": -0.81}, "agreement": "The slab's 3 methods with dispersion agree on the sign, and span 0.15 eV, or 17% of r²SCAN+rVV10's value. RPBE, without dispersion, has the same sign as r²SCAN+rVV10.", "zero_point_term_to_add_eV": {"r²SCAN+rVV10": 0.18}}], "states": {"about": "All of these are r²SCAN+rVV10's, unless a key names another method. An atom's number is its place in the cell, and a bonded neighbour is any atom within about 1.3 times the sum of the covalent radii, which at a saddle can be a mere contact. Energies count from the surface before the step, with any arriving gas far away. Stiff vibrations are the harmonic ones above 1300 cm⁻¹, of the atoms around the reacting bonds alone. Bader's charges are left out where their basins were doubtful, and on a slab with covalent bonds between like atoms, where their signs can mislead. Löwdin's are on another scale, and are too positive by the electrons that their orbitals miss, as their mean shows. Atoms' moments are Hirshfeld's. A slab's gap and edges are those of the whole thin slab at its k-points, surface states and underside included, so they aren't the material's own. Those points omit Γ, so they can overstate even the slab's gap, and serve only to compare states. The dipole is the whole cell's, and is positive where its positive end is on top.", "in_order": [{"state": "the surface before the step", "is": "a minimum", "stiff_vibrations_per_cm": [2160, 2164], "bonded_neighbours_Å": {"Ge41": "Si49 2.38, Si50 2.39, Si37 2.39, Si34 2.41"}, "loewdin_charges_e": {"Ge41": -0.1, "mean of all atoms": 0.04}, "gap_eV": {"r²SCAN+rVV10": 1.69, "HSE06-D3(BJ)": 2.12}, "band_edges_from_the_vacuum_eV": {"r²SCAN+rVV10": {"highest_filled": -5.19, "lowest_empty": -3.5}, "HSE06-D3(BJ)": {"highest_filled": -5.43, "lowest_empty": -3.31}}, "dipole_e_Å": 0.04}, {"state": "the arriving gas", "is": "an atom of H", "bonded_neighbours_Å": {"H81": "none"}, "loewdin_charges_e": {"H81": 0.0, "mean of all atoms": 0.0}, "moments_muB": {"molecule": 1.0, "H81": 1.0}}, {"state": "the path's start", "is": "no minimum, but the point from which DFT's free relaxation began, as the potential's search placed it", "energy_eV": -0.07, "lengths_Å": {"Ge41–H81": 3.85}}, {"state": "the path's end", "is": "a minimum", "energy_eV": -0.88, "lengths_Å": {"Ge41–H81": 1.56}, "stiff_vibrations_per_cm": [1929, 2147, 2153], "bonded_neighbours_Å": {"Ge41": "H81 1.56, Si49 2.40, Si50 2.40, Si34 2.44", "H81": "Ge41 1.56"}, "loewdin_charges_e": {"Ge41": -0.02, "H81": -0.04, "mean of all atoms": 0.04}, "moments_muB": {"cell": 1.0, "Si37": 0.46}, "gap_eV": {"r²SCAN+rVV10": 0.9, "HSE06-D3(BJ)": 1.19}, "dipole_e_Å": -0.01, "other_bonds_since_the_reactants": "Si37–Ge41 parted"}]}, "structures": {"about": "Positions in Å of the reacting groups and the atoms that hold them, with the vacuum along +z. The minima and saddles are r²SCAN+rVV10's. The slab is periodic in its plane, so two bonded atoms may be printed a cell apart.", "the path's start": "Si34 2.70 8.17 12.47; Si37 5.45 5.42 12.24; Ge41 4.15 6.74 13.76; Si49 3.22 4.93 15.01; Si50 5.99 7.66 14.98; H81 3.43 7.57 17.45", "the path's end": "Si34 2.71 8.16 12.50; Si37 5.50 5.38 12.19; Ge41 3.78 7.11 14.43; Si49 3.19 4.88 15.08; Si50 6.03 7.69 15.04; H81 3.01 7.91 15.53"}, "notes_on_the_results": {"doubts": ["By the path's end, Si37–Ge41 parted too. The search didn't ask for that, and the energies include it."]}, "run_times": ["r²SCAN+rVV10 relaxation, with the learned potential PET-MAD choosing the steps, 5 runs (80 to 81 atoms): 27 to 313 s each on 16 vCPUs (AMD EPYC, Intel Xeon 6975P-C).", "r²SCAN+rVV10 single point, with a search for lower electronic states, 9 runs (80 to 81 atoms): 71 to 281 s each on 16 vCPUs (AMD EPYC, Intel Xeon).", "search for the step's paths with the learned potential PET-MAD and D3(BJ), 2 runs (81 atoms): 299 to 3,258 s each on 16 vCPUs (AMD EPYC).", "starts for a second search with the learned potential PET-MAD and D3(BJ), 2 runs (81 atoms): 77 to 95 s each on 8 vCPUs (Intel Xeon).", "searches for saddles and their ends with a learned potential, and not DFT, 2 runs (81 atoms): 24 to 37 s each on one shared H100.", "search for the lowest product with the learned potential PET-MAD and D3(BJ) (81 atoms): 179 s on 16 vCPUs (AMD EPYC).", "r²SCAN+rVV10 relaxation of a molecule in the DFT code, with the learned potential PET-MAD choosing the steps (1 atoms): 36 s on 8 vCPUs (AMD EPYC).", "r²SCAN+rVV10 single point of a molecule in the DFT code, with a search for lower electronic states (1 atoms): 39 s on 8 vCPUs (AMD EPYC).", "r²SCAN+rVV10 search for saddles and their ends in the DFT code, with the learned potential PET-MAD choosing the steps (81 atoms): 592 s on 16 vCPUs (Intel Xeon).", "rev-vdW-DF2 single point of a molecule in the DFT code, with a search for lower electronic states (1 atoms): 11 s on 8 vCPUs (AMD EPYC).", "RPBE single point of a molecule in the DFT code, with a search for lower electronic states (1 atoms): 8 s on 8 vCPUs (AMD EPYC).", "HSE06-D3(BJ) single point of a molecule in the DFT code, with a search for lower electronic states (1 atoms): 8 s on 8 vCPUs (AMD EPYC).", "rev-vdW-DF2 single point, with a search for lower electronic states, 3 runs (80 to 81 atoms): 41 to 134 s each on 16 vCPUs (AMD EPYC, Intel Xeon).", "RPBE single point, with a search for lower electronic states, 3 runs (80 to 81 atoms): 48 to 123 s each on 16 vCPUs (AMD EPYC, Intel Xeon).", "HSE06-D3(BJ) single point, with a search for lower electronic states (80 atoms): 12 s on one H200.", "HSE06-D3(BJ) single point, with a search for lower electronic states (81 atoms): 253 s on 16 vCPUs (AMD EPYC).", "r²SCAN+rVV10 force constants by finite differences in the DFT code, 4 runs (80 to 81 atoms): 418 to 1,008 s each on 16 vCPUs (AMD EPYC, Intel Xeon).", "r²SCAN+rVV10 force constants by finite differences in the DFT code (1 atoms): 29 s on 8 vCPUs (AMD EPYC).", "single points of a molecule or a capped cluster in HSE06-D3(BJ), ωB97M-V, r²SCAN+rVV10, in a triple-zeta basis, in the DFT code, 5 runs (1 to 29 atoms): 4 to 105 s each on 8 vCPUs (AMD EPYC, Intel Xeon).", "CCSD(T) of a molecule or a capped cluster in a triple-zeta basis, with MP2 in a quadruple-zeta one, in the DFT code, 4 runs (25 to 29 atoms): 174 to 2,225 s each on 32 vCPUs (AMD EPYC, Intel Xeon).", "CCSD(T) of a molecule or a capped cluster in a triple-zeta basis, with MP2 in a quadruple-zeta one, in the DFT code (1 atoms): 3 s on 8 vCPUs (AMD EPYC).", "search for open lines to the bond with the learned potential PET-MAD and D3(BJ) (81 atoms): 259 s on 16 vCPUs (AMD EPYC).", "r²SCAN+rVV10 search for a direct attack in the DFT code, with the learned potential PET-MAD choosing the steps, 5 runs (81 atoms): 303 to 1,108 s each on 16 vCPUs (AMD EPYC, Intel Xeon).", "first guesses at the step's saddles with the learned potential PET-MAD and D3(BJ) (81 atoms): 143 s on 16 vCPUs (AMD EPYC).", "relaxations with a learned potential, and not DFT (81 atoms): 16 s on one shared H100.", "checks of the proposed structures with the learned potential PET-MAD and D3(BJ) (81 atoms): 15 s on 8 vCPUs (Intel Xeon).", "search for an intact product with the learned potential PET-MAD and D3(BJ) (81 atoms): 258 s on 16 vCPUs (Intel Xeon).", "HSE06-D3(BJ) single point, with a search for lower electronic states (81 atoms): 15 s on one H100."]}